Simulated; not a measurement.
{"formula": "BaMn2V2O8", "space_group": "R-3", "property": "infrared spectrum", "method": {"name": "r²SCAN+U (U = 1.7 eV on Mn and 1 eV on V), from the harmonic vibrations at Γ and the Born charges, with those charges from Berry phases, and with the electronic permittivity in HSE06", "program": "dft", "known_error": "In our tests of r²SCAN on 200 measured infrared and Raman lines of 41 crystals, half of the frequencies were within 1.6% and nine in ten within 7%, soft ones worst, but no intensity was compared with a measurement; none of those tests was on a magnet."}, "notes": ["In our tests HSE06's electronic permittivity was 5% below the measured one in MnO, and 7 to 25% below PBEsol+U's in four oxides.", "By symmetry, the optical modes are 6Ag + 6Eg, seen in Raman spectra alone; and 6Au + 6Eu, seen in infrared spectra alone.", "Only a few kinds of bond are examined in naming a mode's motion, so it may also stretch others.", "The lines are at their harmonic, transverse frequencies. Stability away from Γ wasn't calculated. Intensities are areas, averaged over directions and for a mole of the formula as it's written. A relative one has the largest as 100, and is null where symmetry forbids the line. Brackets give the direction of the field that is absorbed. Only the main shares of the kinetic energy are given.", "The remaining notes are on the crystal's structure and ground state.", "In our tests on oxides of divalent Mn or Ni, the gap in r²SCAN with a U was mostly too narrow, by up to 1.8 eV.", "r²SCAN+U can choose the wrong magnetic order, or give one to a crystal that really has none."], "caution": "The crystal's structure or ground state is in some doubt; see the notes after the results.", "values": {"infrared_active_lines": 12, "strongest_line_cm-1": 724, "its_intensity_km_per_mol": 5178, "total_intensity_km_per_mol": 9407, "highest_polar_longitudinal_frequency_cm-1": 969, "lines": [{"frequency_cm-1": 79, "symmetry": "Eu (⊥ c)", "relative_intensity": 2, "raman_active": false, "kinetic_energy": "Ba 70%"}, {"frequency_cm-1": 100, "symmetry": "Au (∥ c)", "relative_intensity": 3, "raman_active": false, "kinetic_energy": "Ba 70%, O 18%"}, {"frequency_cm-1": 136, "symmetry": "Ag", "relative_intensity": null, "raman_active": true, "kinetic_energy": "Mn 93%"}, {"frequency_cm-1": 146, "symmetry": "Eg", "relative_intensity": null, "raman_active": true, "kinetic_energy": "O 55%, V 40%", "motion": "shifts VO₄ groups"}, {"frequency_cm-1": 158, "symmetry": "Eu (⊥ c)", "relative_intensity": 3, "raman_active": false, "kinetic_energy": "O 90%", "motion": "turns VO₄ groups"}, {"frequency_cm-1": 177, "symmetry": "Eg", "relative_intensity": null, "raman_active": true, "kinetic_energy": "O 69%, Mn 25%", "motion": "turns VO₄ groups"}, {"frequency_cm-1": 211, "symmetry": "Ag", "relative_intensity": null, "raman_active": true, "kinetic_energy": "V 62%, O 38%", "motion": "shifts VO₄ groups"}, {"frequency_cm-1": 219, "symmetry": "Eu (⊥ c)", "relative_intensity": 18, "raman_active": false, "kinetic_energy": "Mn 52%, O 34%"}, {"frequency_cm-1": 225, "symmetry": "Au (∥ c)", "relative_intensity": 3, "raman_active": false, "kinetic_energy": "Mn 57%, V 27%, O 16%"}, {"frequency_cm-1": 239, "symmetry": "Eg", "relative_intensity": null, "raman_active": true, "kinetic_energy": "Mn 67%, O 32%"}, {"frequency_cm-1": 327, "symmetry": "Ag", "relative_intensity": null, "raman_active": true, "kinetic_energy": "O 93%", "motion": "turns VO₄ groups"}, {"frequency_cm-1": 347, "symmetry": "Eg", "relative_intensity": null, "raman_active": true, "kinetic_energy": "O 99%", "motion": "bends VO₄ groups"}, {"frequency_cm-1": 348, "symmetry": "Au (∥ c)", "relative_intensity": 5, "raman_active": false, "kinetic_energy": "O 82%", "motion": "bends VO₄ groups"}, {"frequency_cm-1": 367, "symmetry": "Eu (⊥ c)", "relative_intensity": 0, "raman_active": false, "kinetic_energy": "O 84%, V 16%", "motion": "bends VO₄ groups"}, {"frequency_cm-1": 370, "symmetry": "Au (∥ c)", "relative_intensity": 3, "raman_active": false, "kinetic_energy": "O 91%", "motion": "turns VO₄ groups"}, {"frequency_cm-1": 389, "symmetry": "Eu (⊥ c)", "relative_intensity": 5, "raman_active": false, "kinetic_energy": "O 92%", "motion": "bends VO₄ groups"}, {"frequency_cm-1": 395, "symmetry": "Ag", "relative_intensity": null, "raman_active": true, "kinetic_energy": "O 95%", "motion": "bends VO₄ groups"}, {"frequency_cm-1": 410, "symmetry": "Eg", "relative_intensity": null, "raman_active": true, "kinetic_energy": "O 79%, V 19%", "motion": "bends VO₄ groups"}, {"frequency_cm-1": 724, "symmetry": "Eu (⊥ c)", "relative_intensity": 100, "raman_active": false, "kinetic_energy": "O 62%, V 38%", "motion": "stretches V–O antisymmetrically"}, {"frequency_cm-1": 741, "symmetry": "Eg", "relative_intensity": null, "raman_active": true, "kinetic_energy": "O 66%, V 34%", "motion": "stretches V–O antisymmetrically"}, {"frequency_cm-1": 770, "symmetry": "Au (∥ c)", "relative_intensity": 14, "raman_active": false, "kinetic_energy": "O 89%", "motion": "stretches V–O"}, {"frequency_cm-1": 797, "symmetry": "Ag", "relative_intensity": null, "raman_active": true, "kinetic_energy": "O 96%", "motion": "stretches V–O"}, {"frequency_cm-1": 903, "symmetry": "Au (∥ c)", "relative_intensity": 25, "raman_active": false, "kinetic_energy": "O 78%, V 22%", "motion": "stretches V–O"}, {"frequency_cm-1": 948, "symmetry": "Ag", "relative_intensity": null, "raman_active": true, "kinetic_energy": "O 71%, V 29%", "motion": "stretches V–O antisymmetrically"}]}, "structure": {"cell": {"a": 5.184, "c": 22.312}, "sites": [["Ba", "3a", 0, 0, 0], ["Mn", "6c", 0, 0, 0.1739], ["V", "6c", 0, 0, 0.4211], ["O", "6c", 0, 0, 0.3468], ["O", "18f", -0.003, 0.3548, 0.7781]], "relaxed_in": "r²SCAN+U (U = 1.7 eV on Mn and 1 eV on V)", "starting_structure": "a calculated one from the Open Quantum Materials Database"}, "ground_state": {"method": "r²SCAN+U", "program": "dft", "energy_above_hull_meV_per_atom": 12, "magnetic_order": "antiferromagnetic"}, "notes_on_the_results": {"notes": ["The Born charges, as means over directions and each element's atoms, are 2.81 for Ba, 2.55 for Mn, 3.62 for V and −1.90 for O. A line's dipole needn't follow from the mean Born charges, since their principal values run from −3.55 to −0.99 for O.", "The remaining notes are on the crystal's structure and ground state.", "The crystal lies 12 meV per atom above another structure of this formula, a measured one (COD 2002586) in space group I4_1/acd."]}, "run_times": {"this_property": ["r²SCAN+U finite-difference Γ-point phonons with their ground state (13 atoms, 81 k-points, spin-polarised): 4.6 min on 16 vCPUs (Intel Xeon).", "r²SCAN+U single point with Berry-phase polarisation, 14 runs (13 atoms, 6×6×6 k-mesh, spin-polarised): 23 to 48 s each on 16 vCPUs (Intel Xeon), summing to 7.9 min.", "HSE06 single point (13 atoms, 32 k-points, spin-polarised): 22 s on 16 vCPUs (AMD EPYC).", "HSE06 DFPT permittivity and Born charges with their ground state (13 atoms, 32 k-points, further k-points of its own for the field's response, spin-polarised): 6.9 min on 16 vCPUs (Intel Xeon).", "Together these used 5.3 vCPU-hours."]}}